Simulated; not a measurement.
{"formula": "Er6Zn23", "space_group": "Fm-3m", "property": "Bader charges", "method": {"name": "r²SCAN, with Bader's analysis of the density", "program": "our DFT code", "known_error": "In our tests on ten compounds of lanthanides with 4f in the core, our DFT code's charge on the lanthanide was 0.03 to 0.08 e higher than VASP's, and no other element's differed by more."}, "notes": ["Sites are numbered by element in the order of the structure's list, and are given only where an element's atoms differ by 0.05 e or more.", "A Bader charge is not an oxidation state: in a salt it's usually smaller, and in an alloy it also counts how the atoms share the space.", "Our own script averages the atoms' charges, and gives any maximum of the density on a bond between two like atoms of a non-metal or metalloid to those atoms.", "Electrons between the atoms, as in an electride, count as an atom's unless the density has a maximum there.", "The remaining notes are on the crystal's structure and ground state.", "Er is calculated as trivalent, with its 4f electrons held in the core, so their moment and levels are left out. Its PAW file is pslibrary's, regenerated with an added f projector that was set by agreement with VASP."], "values": {"mean_charges_e": {"Er": 1.37, "Zn": -0.35}, "charges_of_unlike_sites_e": {"Zn1": -0.06, "Zn2": -0.38, "Zn3": -0.23, "Zn4": -0.48}, "mean_basin_volumes_Å3": {"Er": 18.1, "Zn": 16.3}, "electrons_outside_the_atoms_per_formula_unit": 0.21}, "structure": {"cell": {"a": 12.467}, "sites": [["Er", "24e", 0.2938, 0, 0], ["Zn", "4a", 0, 0, 0], ["Zn", "24d", 0, 0.25, 0.25], ["Zn", "32f", 0.1231, 0.1231, 0.1231], ["Zn", "32f", 0.3285, 0.3285, 0.3285]], "relaxed_in": "r²SCAN", "starting_structure": "a measured one from the Crystallography Open Database"}, "ground_state": {"method": "r²SCAN", "program": "our DFT code", "energy_above_hull_meV_per_atom": 15, "magnetic_order_without_4f_moments": "none"}, "notes_on_the_results": {"notes": ["The density has maxima away from the nuclei, whose 0.21 electrons per formula unit belong to no atom."]}, "run_times": {"this_property": ["Our DFT code, r²SCAN single point with Bader charges (29 atoms, 6×6×6 k-mesh): 31 s on 16 vCPUs (AMD EPYC)."]}}